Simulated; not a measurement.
{"formula": "Sc2(SeO3)2(SeO4)", "space_group": "P2_1/c", "property": "Seebeck coefficient against doping and temperature", "of": {"carriers": "holes"}, "method": {"name": "Boltzmann equation at a constant relaxation time, on r²SCAN's bands with spin–orbit coupling", "program": "The DFT code and BoltzTraP2 26.3.1", "known_error": "In our only tests with gaps over 1 eV in r²SCAN, on three oxides and TiCoSb, whose gaps reach 2.2 eV, it fell short of all 14 measured coefficients, typically by a third. Our checks add no k-points between the lines that a note describes, so a value can occasionally be off by several times what they show, above all where many bands cross near an edge, as in a supercell."}, "notes": ["Each mass is that of one parabolic band with as many holes and the same conductivity or Seebeck coefficient.", "The values without an axis are for grains of all orientations side by side. In so low a symmetry the axes are the conductivity's principal ones, which are found anew at each doping and temperature.", "While one sign of carrier conducts, the coefficient depends on how the relaxation time changes with energy, and not on its length. The second set of values has scattering in proportion to the density of states, which in doped crystals missed measurements by more, nearly always falling short, and sometimes had the wrong sign.", "The highest power factor is sought among the dopings of 10¹⁷ to 10²¹ per cm³ that give the coefficient the carriers' own sign, and leave the Fermi level within 0.5 eV of the gap.", "Doping only moves the Fermi level in the static crystal's bands, which is crude at 10²¹ per cm³. Phonon drag and polarons are left out, and whether the crystal can be so doped or so heated isn't calculated.", "The remaining notes are on the crystal's structure and ground state.", "The gap in r²SCAN is typically 20 to 30% too narrow, by our tests."], "caution": "Some of these results are doubtful; see the notes after them.", "structure": {"cell": {"a": 6.555, "b": 10.881, "c": 12.775, "beta": 104.01}, "sites": [["Sc", "4e", 0.1991, 0.1602, 0.409], ["Sc", "4e", 0.2688, 0.7093, 0.5368], ["Se", "4e", 0.1397, 0.6478, 0.7794], ["Se", "4e", 0.2869, 0.1039, 0.0454], ["Se", "4e", 0.3207, 0.5304, 0.1491], ["O", "4e", 0.0701, 0.1954, 0.0011], ["O", "4e", 0.0808, 0.2208, 0.7714], ["O", "4e", 0.0896, 0.5089, 0.815], ["O", "4e", 0.1236, 0.6305, 0.0864], ["O", "4e", 0.2294, 0.5282, 0.4784], ["O", "4e", 0.2734, 0.725, 0.8833], ["O", "4e", 0.2901, 0.6357, 0.6934], ["O", "4e", 0.3121, 0.0743, 0.5531], ["O", "4e", 0.4124, 0.1808, 0.9611], ["O", "4e", 0.4913, 0.1319, 0.3688]], "relaxed_in": "r²SCAN", "starting_structure": "a measured one from the Crystallography Open Database"}, "values": {"net_doping_per_cm3": [1e+18, 1e+19, 1e+20, 1e+21], "seebeck_coefficient_microvolt_per_K": {"300 K": [704, 505, 307, 107], "600 K": [750, 552, 353, 151], "900 K": [781, 582, 384, 184]}, "seebeck_coefficient_with_scattering_by_density_of_states_microvolt_per_K": {"300 K": [676, 478, 280, 84], "600 K": [730, 532, 333, 132], "900 K": [765, 567, 368, 169]}, "seebeck_coefficient_by_axis_microvolt_per_K": {"best conducting": {"300 K": [698, 499, 300, 94], "600 K": [738, 539, 340, 136], "900 K": [766, 567, 369, 167]}, "second": {"300 K": [719, 521, 323, 125], "600 K": [765, 566, 368, 167], "900 K": [797, 599, 400, 201]}, "third": {"300 K": [null, null, null, null], "600 K": [null, null, null, null], "900 K": [null, null, null, null]}}, "conductivity_over_relaxation_time_1e18_per_ohm_m_s": {"300 K": [0.005, 0.05, 0.49, 4.0], "600 K": [0.0029, 0.029, 0.29, 2.4], "900 K": [0.0019, 0.019, 0.19, 1.7]}, "conductivity_over_relaxation_time_by_axis_1e18_per_ohm_m_s": {"best conducting": {"300 K": [0.01, 0.1, 0.99, 7.9], "600 K": [0.0055, 0.055, 0.54, 4.4], "900 K": [0.0034, 0.034, 0.33, 2.8]}, "second": {"300 K": [0.0042, 0.042, 0.42, 3.8], "600 K": [0.0028, 0.028, 0.28, 2.5], "900 K": [0.002, 0.02, 0.2, 1.8]}, "third": {"300 K": [null, null, null, null], "600 K": [null, null, null, null], "900 K": [null, null, null, null]}}, "fermi_level_below_the_valence_band_top_eV": {"300 K": [-0.16, -0.1, -0.04, 0.04], "600 K": [-0.37, -0.25, -0.13, 0.0], "900 K": [-0.6, -0.42, -0.25, -0.06]}, "conductivity_mass_in_electron_masses": {"300 K": [5.6, 5.7, 5.8, 7.0], "600 K": [9.6, 9.6, 9.8, 12], "900 K": [15, 15, 15, 17]}, "seebeck_mass_in_electron_masses": {"300 K": [5.1, 5.1, 5.0, 3.9], "600 K": [3.6, 3.6, 3.6, 3.1], "900 K": [3.1, 3.1, 3.1, 2.8]}, "highest_power_factor_over_relaxation_time_1e10_W_per_m_K2_s": {"300 K": 6.5, "600 K": 6.1, "900 K": 5.7}, "doping_at_that_power_factor_per_cm3": {"300 K": 4e+20, "600 K": 6e+20, "900 K": 8e+20}, "seebeck_coefficient_at_that_power_factor_microvolt_per_K": {"300 K": 191, "600 K": 199, "900 K": 200}, "gap_of_these_bands_eV": 4.48}, "ground_state": {"method": "r²SCAN", "program": "dft", "energy_above_hull_meV_per_atom": 0, "magnetic_order": "none"}, "notes_on_the_results": {"notes": ["The holes are so heavy that they may hop rather than move in bands, which the calculation assumes.", "The bands have a gap of 4.48 eV, against a gap of 4.48 eV without spin–orbit coupling.", "The sums count the calculated bands' states within 1.2 eV of the band edges, with BoltzTraP2's limit on the Fermi function's argument (fd._FD_XMAX) set to 60. For the second set, our script finds the mean squared velocity at each energy in bins of 0.005 meV, on up to eight randomly shifted k-meshes.", "BoltzTraP2 interpolated the bands from 126 k-points that symmetry leaves distinct, and misses further points near the edges by about 3 meV. The crystal's lattice planes lie up to 12.4 Å apart, so each k-point near a band edge was put on a line of 12 across the zone, at right angles to those planes. As a check, the sums were repeated with lines of half as many, and with a Fourier series that is smoother from one line to the next, each time with other random shifts. That changes the given tables of Seebeck coefficients and conductivities by 1% or less, with a coefficient's size taken as at least 86 μV/K and at most 500. Any that it changes by over 5%, or doesn't give, is null, as is an axis's coefficient wherever its conductivity is. So is any mass or power factor that rests on one, or itself changes by over 10%, or whose best doping isn't settled."]}, "run_times": {"this_property": ["r²SCAN+SOC single point with band energies, 2 runs (60 atoms, 16 k-points): 2.3 min (bands at 20 k-points) and 5.3 min (bands at 51 k-points) on 16 vCPUs (Intel Xeon).", "r²SCAN+SOC single point with band energies, 2 runs (60 atoms, 16 k-points): 3.6 min (bands at 47 k-points) and 7.5 min (bands at 46 k-points) on 16 vCPUs (Intel Xeon).", "BoltzTraP2, band interpolation and Boltzmann transport, 3 runs (60 atoms, 57 bands): from 30 s (66 irreducible k-points) to 31 s (126 irreducible k-points) on 4 vCPUs (AMD EPYC), summing to 91 s.", "Together these used 5.1 vCPU-hours."]}}